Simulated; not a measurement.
{"formula": "C6H8Cl2O4Pb2", "space_group": "P2_1/c", "property": "band gap", "method": {"name": "HSE06, without phonons or spin–orbit coupling, but for the values that name the coupling", "program": "dft", "known_error": "In our tests on ten halides of Tl or Pb, HSE06 without spin–orbit coupling missed the measured gap by 0.3 eV on average, either way."}, "notes": ["HSE06's band edges were sought on its k-mesh, at points where the ground state's bands lie at or near their edges, and where its own levels pointed to a narrower gap. So a place that symmetry doesn't fix is usually taken from those bands, and is only rough.", "The change that spin–orbit coupling makes to the gap is from HSE06 made self-consistent with it.", "In our tests on five halides of Tl or Pb, HSE06's gap with the coupling was 0.4 to 1.0 eV narrower than the measured one.", "Coordinates of k are in the reciprocal axes of the conventional cell."], "structure": {"cell": {"a": 4.166, "b": 27.724, "c": 5.542, "beta": 129.88}, "sites": [["Pb", "4e", -0.026, 0.1751, 0.1742], ["H", "4e", 0.0305, 0.5412, 0.1987], ["H", "4e", 0.1396, 0.5397, 0.7013], ["H", "4e", 0.2511, 0.0701, 0.8261], ["H", "4e", 0.4563, 0.5141, 0.2602], ["C", "4e", 0.0728, 0.5576, 0.8408], ["C", "4e", 0.1257, 0.5231, 0.0775], ["C", "4e", 0.3364, 0.6025, 0.9782], ["O", "4e", 0.4506, 0.6219, 0.8367], ["O", "4e", 0.4482, 0.6195, 0.2349], ["Cl", "4e", 0.0877, 0.2133, 0.7309]], "relaxed_in": "r²SCAN+rVV10", "starting_structure": "a measured one from the Crystallography Open Database"}, "values": {"band_gap_eV": 4.95, "gap_type": "indirect", "valence_top_at": "near k = (0.1, 0, −0.52)", "conduction_bottom_at": "Γ", "least_direct_gap_eV": 5.1, "least_direct_gap_at": "near k = (0.44, 0, −0.49)", "band_gap_with_spin_orbit_eV": 4.32, "least_direct_gap_with_spin_orbit_eV": 4.51}, "ground_state": {"method": "r²SCAN+rVV10", "program": "dft", "energy_above_hull_meV_per_atom": 83, "band_gap_eV": 4.21, "band_gap_with_spin_orbit_eV": 3.65, "magnetic_order": "none"}, "run_times": {"this_property": ["HSE06 single point with band energies (44 atoms, 20 k-points, bands at 8 k-points): 44 s on 32 vCPUs (AMD EPYC).", "HSE06 single point with band energies (44 atoms, 15 k-points, bands at 4 k-points): 42 s on 16 vCPUs (AMD EPYC).", "HSE06+SOC single point with band energies (44 atoms, 15 k-points, bands at 4 k-points): 9.4 min on 8 vCPUs (AMD EPYC).", "Together these used 1.8 vCPU-hours."]}}